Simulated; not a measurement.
{"formula": "FeRu5Al6", "space_group": "Immm", "property": "magnetic ground state among collinear orders", "method": {"name": "r²SCAN", "program": "dft", "known_error": "On metals of V to Ni other than oxides and halides in our tests, it told rightly whether a magnet has a net moment or is an antiferromagnet in 82 of 96, made strong magnets' net moments 14% too large on average, and gave moments to 13 of 22 that have no magnetic order. Its competing phases and elements may have used any of our builds. Put on one zero, their energies agreed within 0.13 meV per atom in nine of ten, but about one magnetic run in fifty ended in another state."}, "notes": ["The moments are spins alone, and a site's is that within a sphere whose radius is about 0.4 of its atom's shortest bond.", "Plain r²SCAN's moments in the antiferromagnetic metals that we tested were about right where the measured ones are large, but 1 to 2 μB too high where those are about 2 μB or less. Plain r²SCAN also gives moments, small or large, to many metals that have no magnetic order."], "caution": "Some of these results are doubtful; see the notes after them.", "values": {"magnetic_order": "antiferromagnetic", "kind_of_order_is_decided_in_this_method": true, "net_moment_μB_per_formula_unit": 0.0, "site_moments_μB": {"Fe": [2.95, -2.95]}, "list_of_orders": [{"order": "the ground state's order (spins opposed in all of the Fe–Fe pairs at 4.20 Å, all at 6.07 Å and half at 7.28 Å)", "energy_meV_per_magnetic_atom": -22}, {"order": "spins opposed in none of the Fe–Fe pairs at 4.20 Å, all at 6.07 Å and half at 7.28 Å", "energy_meV_per_magnetic_atom": -19.8}, {"order": "spins opposed in all of the Fe–Fe pairs at 4.20 Å, none at 6.07 Å and half at 7.28 Å", "energy_meV_per_magnetic_atom": -13.0}, {"order": "spins opposed in none of the Fe–Fe pairs at 4.20 Å, none at 6.07 Å and all at 7.28 Å", "energy_meV_per_magnetic_atom": -6.3}, {"order": "parallel spins", "energy_meV_per_magnetic_atom": 0}]}, "structure": {"cell": {"a": 4.199, "b": 6.052, "c": 12.562}, "sites": [["Fe", "2a", 0, 0, 0], ["Ru", "2d", 0.5, 0, 0.5], ["Ru", "4i", 0, 0, 0.3298], ["Ru", "4j", 0.5, 0, 0.1516], ["Al", "4h", 0, 0.2261, 0.5], ["Al", "8l", 0, 0.2619, 0.1728]], "relaxed_in": "r²SCAN", "starting_structure": "a calculated one from the Alexandria database"}, "ground_state": {"method": "r²SCAN", "program": "dft", "energy_above_hull_meV_per_atom": 0}, "notes_on_the_results": {"notes": ["By their coarse meshes of k-points, the list's energies can be several meV off.", "Spins are opposed in all of the Fe–Fe pairs at 4.20 Å and in all at 6.05 Å. The spins form alternating (110) layers, 3.5 Å apart.", "This is the lowest state found from six collinear starts. The list's distances and energies, per Fe, are from rougher runs with fewer k-points, on the structure relaxed from parallel spins. With the two compared states relaxed and with the full k-points, this state lies 27 meV per Fe below parallel spins. The list leaves out the state without moments, which lies at +1416."]}}